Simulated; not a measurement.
{"formula": "LaCuF5", "space_group": "C2/c", "property": "magnetic ordering temperature, exchange couplings and magnons", "method": {"name": "r²SCAN+U (U = 3 eV on Cu) fit to collinear orders' energies, with a classical Monte Carlo", "program": "The DFT code and UppASD 6.0.2", "known_error": "Our tests had too few crystals with such spins to give its error."}, "notes": ["These values belong to the calculated collinear order, which may well not be the real one, and another order would have others.", "The couplings are from the energies of collinear orders, with the relaxed crystal held. 16 runs were made, in cells of up to 28 atoms. The k-meshes have 24 to 45 points.", "The Curie–Weiss temperature is much rougher than an ordering temperature, and can have the wrong sign where couplings compete.", "With the same couplings, quantum spins S would have mean-field and Curie–Weiss temperatures (S + 1)/S times as large as these classical ones.", "With a U the couplings and magnons may still be too strong. Classical spins order too low, which can hide that in the temperature.", "The remaining notes are on the crystal's structure and ground state.", "In our tests on five chlorides and bromides, the gap in r²SCAN with a U was up to 1.5 eV too narrow. We have tested no fluoride, whose gap may be several eV too narrow.", "r²SCAN+U can choose the wrong magnetic order, or give one to a crystal that really has none."], "caution": "Some of these results are doubtful; see the notes after them.", "structure": {"cell": {"a": 9.185, "b": 6.924, "c": 7.85, "beta": 115.01}, "sites": [["La", "4e", 0, 0.4411, 0.25], ["Cu", "4a", 0, 0, 0], ["F", "4e", 0, 0.0927, 0.25], ["F", "8f", 0.0156, 0.311, 0.9692], ["F", "8f", 0.2231, 0.0278, 0.6159]], "relaxed_in": "r²SCAN+U (U = 3 eV on Cu)", "starting_structure": "a calculated one from the Alexandria database"}, "values": {"neel_temperature_K": null}, "ground_state": {"method": "r²SCAN+U", "program": "dft", "energy_above_hull_meV_per_atom": 101, "magnetic_order": "antiferromagnetic"}, "notes_on_the_results": {"notes": ["Without a U, this fit gave KCuF₃ five times its measured temperature, so with spins on Cu none of the figures below is given as a value.", "They are fitted to E = −Σ J e·e over pairs of unit vectors, so a positive J favours parallel spins. There are 7 couplings, out to 8.0 Å, which take in those of longer bonds. Of the couplings, 1 is too small to tell from none, and taken as none. The fit misses the energies by 0.00 meV per spin, where those energies span 4.2 meV per spin. The spins are Cu 1.0 μB, by the orders' net moments.", "The chief couplings in meV, each with the first atom's number of such neighbours and how their spins lie: Cu–Cu −1.78 (2 at 3.92 Å, opposed), 0.00 (6 at 5.76 Å, 67% opposed), −0.02 (2 at 6.92 Å, parallel), 0.00 (2 at 7.85 Å, parallel), −0.15 (4 at 7.96 Å, opposed).", "All of one atom's couplings add up to: Cu +4.11 meV. In such a sum each counts as positive where it favours this order. In the model, parallel spins lie 4.2 meV per spin above this order, with the structure held.", "This order isn't quite stable in the model, but cooling it in UppASD finds nothing that is lower by a thousandth of its energy.", "In a classical Monte Carlo (UppASD) it orders at 5.0 K, against 16 K in mean field. In one direction its order has next to no stiffness, since its layers or chains are hardly coupled or since couplings cancel, and a lone layer or chain of such spins never quite orders. So the Monte Carlo's figure is only an estimate: the temperature at which the order spreads across the finite sample that was simulated, or across one of its layers. Whether and where the real crystal orders would depend on its anisotropy and on quantum fluctuations, which are left out. The Curie–Weiss temperature is −16 K for these classical spins.", "Magnons, by UppASD's linear spin-wave theory without anisotropy: their band is 8.3 meV wide, and long waves travel at 5.0 km/s in the fastest direction. The long waves' speed in the slowest direction couldn't be settled."]}, "run_times": {"this_property": ["r²SCAN+U single point, 2 runs (14 atoms, 45 k-points, spin-polarised): 16 to 18 s each on 4 vCPUs (AMD EPYC).", "r²SCAN+U single point, 14 runs (28 atoms, spin-polarised): from 11 s to 19 s (both of those: 24 k-points) on 16 vCPUs, summing to 3.5 min.", "UppASD, classical Heisenberg Monte Carlo temperature scan with the model's ground state and spin waves (2 spins and 16 couplings per cell, supercells of some thousands of spins): 38 s on 16 vCPUs (AMD EPYC).", "Together these used 68 vCPU-minutes."]}}